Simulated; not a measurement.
{"formula": "Ba7TiN6", "space_group": "Pbcn", "property": "relaxed structure and formation energy", "method": {"name": "r²SCAN", "program": "dft", "known_error": "On compounds other than oxides and halides in our tests, it missed measured formation enthalpies by 0.06 eV per atom and volumes by 1.6% on average. Its competing phases and elements may have used any of our builds. Put on one zero, their energies agreed within 0.13 meV per atom in nine of ten, but about one magnetic run in fifty ended in another state."}, "notes": ["A learned potential took the relaxation's first steps, and DFT finished it. No distortion of lower symmetry was looked for, except any that an order of spins or orbitals brings, so the crystal may be unstable against one.", "The hull is built from a list of measured and predicted phases of these elements, in the same method. Most of those were relaxed by a learned potential and then loosely by DFT, which in a few left the potential's cell as it was.", "In our tests the cohesive energies of 22 transition metals missed by 0.4 eV per atom on average, and a compound carries its elements' errors in proportion.", "A label such as Ba1 counts that element's sites, in the structure's order.", "The formation energy is relative to bcc Ba, ω-Ti (lower in r²SCAN than its usual form) and N₂ molecules.", "Our list of phases has no other structure of this formula, so none was compared.", "The relaxed crystal is itself among the listed phases, one from the Materials Project.", "The gap in r²SCAN is typically 20 to 30% too narrow, by our tests."], "values": {"formation_energy_eV_per_atom": -0.875, "energy_above_hull_meV_per_atom": 35, "cohesive_energy_eV_per_atom": 4.28, "band_gap_eV": 1.6, "gap_is_direct": true, "least_direct_gap_eV": 1.6, "density_g_per_cm3": 5.79, "volume_Å3_per_atom": 22.38, "magnetic_order": "none", "dimensions_of_bonding": 3, "is_polar": false, "nearest_neighbours_Å": {"Ti–N": 1.95, "Ba–N": 2.58}, "neighbours": {"Ba1": "4 N (2 at 2.76 and 2 at 2.90 Å) [BaN₄, with angles of 67, 69, 132 and 135°]", "Ba2, Ba3 and Ba4": "5 N at 2.58 to 3.30 Å [more N from 3.82 Å]", "Ti": "4 N (2 at 1.95 and 2 at 1.96 Å) [TiN₄ tetrahedron]", "N1": "1 Ti at 1.95 Å and 6 Ba at 2.75 to 3.30 Å", "N2": "1 Ti at 1.96 Å and 5 Ba at 2.67 to 2.95 Å", "N3": "6 Ba at 2.58 to 2.96 Å"}, "shortest_distances_of_other_pairs_Å": {"Ba–Ti": 3.42, "Ba–Ba": 3.52}, "lowest_mixture_of_other_formulas": [{"formula": "Ba12N7", "space_group": "P2/m", "share_of_atoms": 0.479, "formation_energy_eV_per_atom": -0.624, "structure_is_from": "our own calculations"}, {"formula": "Ba5Ti2N6", "space_group": "P-1", "share_of_atoms": 0.464, "formation_energy_eV_per_atom": -1.232, "structure_is_from": "the Materials Project"}, {"formula": "BaN2", "space_group": "C2/c", "share_of_atoms": 0.057, "formation_energy_eV_per_atom": -0.68, "structure_is_from": "the Materials Project"}], "energy_above_that_mixture_meV_per_atom": 35}, "structure": {"cell": {"a": 12.416, "b": 6.988, "c": 14.448}, "sites": [["Ba", "4c", 0, 0.0716, 0.25], ["Ba", "8d", 0.0338, 0.2424, 0.5201], ["Ba", "8d", 0.212, 0.4018, 0.1251], ["Ba", "8d", 0.2312, 0.3309, 0.8722], ["Ti", "4c", 0, 0.5788, 0.25], ["N", "8d", 0.0522, 0.419, 0.3507], ["N", "8d", 0.1177, 0.253, 0.7102], ["N", "8d", 0.1637, 0.1036, 0.0008]], "relaxed_in": "r²SCAN", "before_relaxation": {"source": "a calculated one from the Materials Project", "space_group": "Pbcn", "cell": {"a": 12.636, "b": 7.071, "c": 14.59}, "sites": [["Ba", "4c", 0, 0.0706, 0.25], ["Ba", "8d", 0.0343, 0.2423, 0.5199], ["Ba", "8d", 0.2126, 0.4021, 0.1257], ["Ba", "8d", 0.2267, 0.3364, 0.8727], ["Ti", "4c", 0, 0.5769, 0.25], ["N", "8d", 0.0517, 0.4196, 0.3505], ["N", "8d", 0.117, 0.2566, 0.7097], ["N", "8d", 0.1628, 0.102, 0.0017]]}}, "notes_on_the_results": {"notes": ["Through its 4 to 5 N, each Ba shares edges with 0 to 7 Ba and 1 to 2 Ti, and corners with 10 to 18 Ba (Ba–N–Ba 77 to 166°) and 0 to 1 Ti. Through its 4 N, Ti shares edges with 8 Ba, and corners with 6 Ba.", "No moments survive from a start with parallel spins.", "The band gap is direct, at Γ."]}, "run_times": {"relaxation_and_ground_state": ["The learned potential PET-MAD, first guess at the structure, which DFT may not use (56 atoms): 19 s on 4 vCPUs (Intel Xeon).", "r²SCAN single point, 2 runs (56 atoms): 81 s (8 k-points, spin-polarised) and 2.6 min (32 k-points) on 4 vCPUs.", "r²SCAN relaxation (56 atoms, 8 k-points, 7 steps): 23 s on 16 vCPUs (AMD EPYC).", "r²SCAN single point with band energies (56 atoms, 8 k-points, bands at 52 k-points): 4 s on one H100 GPU.", "r²SCAN single point with band energies (56 atoms, 8 k-points, bands at 5 k-points): 1.7 min on 4 vCPUs (Intel Xeon Platinum 8175M).", "Together these used 30 vCPU-minutes and 4 s of an H100."]}}